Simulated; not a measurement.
{"material": "amorphous SiO₂/largely crystalline HfO₂ with an oxide layer of 50% Ba and 50% W", "family": "dipole layers between amorphous silica and largely crystalline hafnia", "design": {"dopant": "Ba", "codopant": "W", "share": 50}, "added_cations_1e14_per_cm2": {"Ba": 3.63, "W": 3.63}, "method": "Learned potentials made this structure. NEP89 quenched the two films, and PET-MAD relaxed them, and then, with every mass set to 25 u, melted the middle of the stack at 5000 K, held it at 3200 K for 4.5 ps, cooled it to 1400 K in 9 ps and then to 100 K, and relaxed it. r²SCAN at 500 eV (PAW, Γ point, dipole correction) then relaxed it for up to 12 steps, towards 0.12 eV/Å. Atoms tagged 0 stayed where the potentials put them, and those tagged 2 moved as one body. The undoped stacks' and crystalline oxides' values were calculated beforehand in the DFT code, with the same PAW files. A threshold shift is the vacuum step of a blank, which is the same stack with a layer of HfO₂, less this stack's.", "check_against_measurements": "This method missed its check: for six elements, differences between mean shifts were 0.32 V off, where 0.25 was allowed and predicting no change gives 0.44. That supports a large change's direction, and not its size. The other quantities are unchecked. No measured shift was compared for Ba. No measured shift was compared for W.", "limits": "There is no silicon channel, gate metal or fixed charge, and the layer was put at the interface by hand. The potentials have no explicit long-range electrostatics. PET-MAD's energies favour large dipoles more than r²SCAN's do, so it probably exaggerates differences between layers. The slab's free faces can set its gap. The melt's height is fixed by an assumed volume for each oxide, which the added thickness mostly repeats.", "note": "This is one small glass. Its step scatters from glass to glass by 0.6 to 1.2 V, depending on the layer, so only the mean of many is a prediction. A state's shares are as the DFT code divides it among the atoms, and another division would give other shares.", "zero_of_the_shifts": "The blank only adds HfO₂ to HfO₂, which should shift nothing, yet its vacuum step lies 0.26 ± 0.05 V from that of the stack with no layer, for an unknown cause. So the zero of these shifts is unsure by about that much, and those from the blank were mostly more negative than the measured ones.", "threshold_shift_of_all_cells_V": {"mean": -0.804, "standard_error": 0.086, "cells": 128, "mean_from_the_stack_with_no_layer": -0.54}, "r2SCAN": {"vacuum_step_hafnia_less_silica_eV": -1.716, "slab_gap_eV": 3.122, "highest_filled_state_shares": {"O": 0.94, "Si": 0.04, "Hf": 0.0, "Ba": 0.02, "W": 0.0}, "lowest_empty_state_shares": {"O": 0.42, "Si": 0.0, "Hf": 0.03, "Ba": 0.01, "W": 0.54}, "threshold_shift_V": 0.75, "largest_force_left_eV_per_angstrom": 0.079, "dopants": {"Ba": {"effective_coordination_number": 4.98, "oxygen_bond_angstrom": 2.699, "share_of_its_oxygens_on_Si": 0.61, "share_of_its_oxygens_on_Hf": 0.11}, "W": {"effective_coordination_number": 4.14, "oxygen_bond_angstrom": 1.809, "share_of_its_oxygens_on_Si": 0.06, "share_of_its_oxygens_on_Hf": 0.56}}, "Si_O_Si_bridges": 45, "oxygens_on_one_Si": 6, "O_O_bonds": 0}, "HSE06_on_that_structure": {"vacuum_step_hafnia_less_silica_eV": -1.831, "slab_gap_eV": 4.236}, "structure_from_the_learned_potentials": {"cell_angstrom": [10.5, 10.5, 30.0], "elements": "O Si Si Si O O O Si O O O O O O O Si O O Si Si O O Si O O Si O O Si O Si O Si O Si O O O Si O O O O O Si Si O O O Si O O O O Si O O Si O O O O O Si O Si O Si Si Si O O O O Hf O O O Hf Hf O Hf O Hf Hf O O Hf O O O O Hf O O O O Hf Hf O O O Hf O O Hf O O O O Hf O Hf Hf O O Hf Hf Hf O O O O O O O O O Hf O O Hf Hf Hf Hf O O O O Hf O O O O O O Ba O O O O O O Ba O O O O O Ba Ba W O W O O W W", "tags": "000101011001010100111011011100010111100000010000100101010111101011000101121212111112222212121112122222221121222112121211212212111121221211222111111111111111111111111111", "positions_angstrom": [[7.743, 0.365, 5.519], [9.655, 6.299, 8.137], [7.18, 1.645, 6.394], [8.45, 6.682, 11.0], [1.966, 5.513, 5.721], [2.838, 3.792, 9.714], [10.245, 7.582, 7.352], [2.298, 9.283, 10.281], [1.732, 0.214, 10.836], [6.762, 8.245, 5.324], [7.498, 1.3, 7.972], [0.099, 1.24, 13.373], [8.402, 5.485, 7.487], [5.031, 9.919, 12.952], [0.429, 5.288, 8.059], [9.774, 10.323, 13.588], [3.124, 0.401, 6.745], [3.268, 7.054, 7.483], [10.065, 2.558, 12.456], [3.397, 3.935, 11.239], [6.957, 6.102, 10.693], [9.973, 4.476, 5.767], [5.389, 6.15, 10.991], [5.021, 7.23, 12.161], [5.882, 6.712, 7.312], [1.35, 8.019, 12.678], [8.35, 8.297, 11.027], [7.191, 10.351, 10.124], [1.796, 0.036, 7.615], [5.55, 1.588, 6.194], [4.544, 6.226, 8.07], [1.386, 8.139, 11.048], [3.195, 3.532, 8.162], [9.35, 6.493, 9.671], [1.562, 5.042, 13.178], [0.43, 3.83, 13.095], [2.482, 4.697, 14.44], [1.057, 1.199, 8.51], [6.973, 10.341, 8.521], [4.412, 6.795, 5.185], [4.245, 4.676, 7.687], [9.366, 8.758, 5.333], [4.045, 2.17, 8.27], [4.909, 4.623, 11.313], [7.913, 9.271, 5.913], [8.308, 4.665, 6.09], [7.144, 5.593, 5.286], [2.264, 9.379, 8.66], [3.496, 2.622, 12.14], [2.872, 6.86, 5.905], [5.365, 10.351, 8.163], [4.614, 6.554, 9.629], [7.734, 9.245, 7.562], [3.805, 9.083, 10.781], [6.051, 6.814, 5.7], [0.085, 2.275, 10.914], [7.751, 3.126, 6.064], [8.552, 9.84, 10.906], [0.313, 9.114, 13.274], [9.838, 2.585, 15.878], [1.0, 6.579, 13.356], [1.903, 3.441, 7.15], [9.018, 6.113, 12.332], [0.908, 4.65, 6.626], [2.38, 5.082, 11.798], [4.284, 8.709, 12.303], [0.64, 10.018, 6.644], [0.274, 8.526, 6.153], [4.538, 0.976, 7.312], [0.531, 0.979, 10.054], [1.712, 7.989, 5.515], [9.778, 10.416, 10.023], [8.906, 6.259, 18.66], [2.23, 5.79, 22.994], [9.911, 2.345, 20.741], [10.203, 2.295, 22.787], [0.815, 9.262, 19.261], [2.23, 9.291, 22.997], [4.722, 2.26, 20.67], [4.748, 5.794, 20.675], [6.252, 5.765, 19.214], [9.968, 5.871, 20.678], [8.791, 7.507, 20.909], [3.696, 9.289, 24.394], [6.36, 0.546, 23.292], [7.476, 2.297, 22.995], [4.948, 5.795, 22.81], [6.36, 7.544, 23.293], [1.578, 7.36, 17.322], [4.991, 0.543, 24.767], [8.581, 9.288, 19.152], [7.806, 4.046, 24.811], [9.929, 9.317, 20.681], [6.126, 4.003, 21.07], [0.866, 4.16, 21.102], [7.473, 9.296, 22.997], [3.537, 0.532, 20.946], [3.696, 2.289, 24.394], [8.953, 2.294, 24.375], [10.245, 7.545, 24.742], [7.805, 0.547, 24.81], [10.201, 5.794, 22.787], [3.695, 5.789, 24.392], [4.948, 9.295, 22.811], [0.858, 7.504, 21.118], [2.092, 0.491, 19.475], [2.548, 7.539, 24.811], [8.813, 4.123, 20.547], [2.548, 4.04, 24.81], [4.991, 7.541, 24.768], [1.116, 0.54, 23.275], [6.691, 8.975, 14.98], [2.169, 7.602, 19.465], [1.116, 4.039, 23.272], [3.303, 5.814, 19.151], [2.548, 0.539, 24.815], [7.246, 3.989, 19.241], [8.953, 5.793, 24.375], [2.208, 4.037, 19.441], [3.303, 9.303, 19.084], [10.246, 4.041, 24.743], [6.051, 9.316, 19.252], [10.244, 0.544, 24.743], [4.991, 4.043, 24.768], [6.089, 7.534, 21.114], [4.949, 2.296, 22.811], [6.084, 0.542, 21.117], [9.127, 10.119, 15.039], [4.673, 9.303, 20.711], [3.589, 7.548, 20.943], [2.231, 2.288, 22.996], [7.327, 7.624, 19.381], [1.115, 7.54, 23.272], [8.952, 9.294, 24.375], [7.295, 0.422, 19.318], [7.475, 5.795, 22.996], [9.489, 8.065, 16.604], [7.05, 3.882, 17.155], [7.806, 7.544, 24.809], [6.36, 4.045, 23.293], [10.201, 9.294, 22.787], [6.226, 2.244, 19.194], [0.816, 0.492, 21.156], [3.315, 2.264, 19.127], [5.352, 2.434, 15.027], [0.758, 5.871, 19.098], [8.511, 4.869, 14.271], [10.254, 5.491, 16.186], [1.093, 0.897, 17.345], [7.102, 7.913, 17.318], [1.231, 3.714, 17.496], [5.81, 5.264, 15.003], [8.6, 10.421, 12.426], [6.047, 1.589, 12.382], [4.1, 4.21, 16.924], [8.992, 2.358, 18.621], [0.876, 2.273, 19.46], [7.341, 0.19, 17.192], [8.774, 0.686, 20.749], [3.55, 6.693, 15.509], [2.561, 2.114, 14.466], [10.349, 6.701, 17.393], [8.52, 2.811, 12.656], [7.812, 9.222, 16.241], [2.887, 8.349, 13.201], [3.625, 4.031, 20.926], [0.046, 2.359, 17.446], [5.583, 3.867, 16.069]]}, "structure_after_r2SCAN": {"cell_angstrom": [10.5, 10.5, 30.0], "elements": "O Si Si Si O O O Si O O O O O O O Si O O Si Si O O Si O O Si O O Si O Si O Si O Si O O O Si O O O O O Si Si O O O Si O O O O Si O O Si O O O O O Si O Si O Si Si Si O O O O Hf O O O Hf Hf O Hf O Hf Hf O O Hf O O O O Hf O O O O Hf Hf O O O Hf O O Hf O O O O Hf O Hf Hf O O Hf Hf Hf O O O O O O O O O Hf O O Hf Hf Hf Hf O O O O Hf O O O O O O Ba O O O O O O Ba O O O O O Ba Ba W O W O O W W", "tags": "000101011001010100111011011100010111100000010000100101010111101011000101121212111112222212121112122222221121222112121211212212111121221211222111111111111111111111111111", "positions_angstrom": [[7.743, 0.365, 5.519], [9.655, 6.299, 8.137], [7.18, 1.645, 6.394], [8.5, 6.712, 11.013], [1.966, 5.513, 5.721], [2.866, 3.813, 9.714], [10.245, 7.582, 7.352], [2.314, 9.315, 10.274], [1.739, 0.244, 10.832], [6.762, 8.245, 5.324], [7.498, 1.3, 7.972], [0.218, 1.314, 13.255], [8.402, 5.485, 7.487], [5.024, 9.993, 12.967], [0.429, 5.288, 8.059], [9.868, 10.436, 13.52], [3.124, 0.401, 6.745], [3.268, 7.054, 7.483], [10.122, 2.635, 12.39], [3.468, 3.987, 11.217], [6.974, 6.238, 10.716], [9.973, 4.476, 5.767], [5.404, 6.227, 10.988], [5.012, 7.299, 12.165], [5.882, 6.712, 7.312], [1.37, 8.065, 12.653], [8.482, 8.32, 11.222], [7.214, 10.284, 10.121], [1.796, 0.036, 7.615], [5.55, 1.588, 6.194], [4.544, 6.226, 8.07], [1.419, 8.155, 11.026], [3.195, 3.532, 8.162], [9.332, 6.593, 9.641], [1.628, 5.082, 13.137], [0.502, 3.887, 13.008], [2.546, 4.701, 14.388], [1.057, 1.199, 8.51], [6.973, 10.341, 8.521], [4.412, 6.795, 5.185], [4.245, 4.676, 7.687], [9.366, 8.758, 5.333], [4.045, 2.17, 8.27], [4.972, 4.686, 11.3], [7.913, 9.271, 5.913], [8.308, 4.665, 6.09], [7.144, 5.593, 5.286], [2.264, 9.379, 8.66], [3.59, 2.668, 12.103], [2.872, 6.86, 5.905], [5.365, 10.351, 8.163], [4.625, 6.596, 9.621], [7.734, 9.245, 7.562], [3.827, 9.15, 10.767], [6.051, 6.814, 5.7], [0.075, 2.324, 10.838], [7.751, 3.126, 6.064], [8.587, 9.851, 10.927], [0.319, 9.152, 13.234], [10.063, 2.797, 15.689], [1.071, 6.622, 13.342], [1.903, 3.441, 7.15], [9.12, 6.0, 12.248], [0.908, 4.65, 6.626], [2.466, 5.148, 11.773], [4.292, 8.789, 12.29], [0.64, 10.018, 6.644], [0.274, 8.526, 6.153], [4.538, 0.976, 7.312], [0.534, 0.996, 10.041], [1.712, 7.989, 5.515], [9.794, 10.419, 10.017], [9.085, 6.422, 18.471], [2.425, 6.016, 22.794], [10.121, 2.573, 20.538], [10.398, 2.521, 22.588], [1.0, 9.489, 19.065], [2.426, 9.516, 22.797], [4.929, 2.482, 20.47], [4.94, 6.02, 20.479], [6.437, 5.984, 19.023], [10.164, 6.085, 20.492], [8.988, 7.729, 20.701], [3.892, 9.515, 24.194], [6.556, 0.772, 23.093], [7.671, 2.523, 22.795], [5.143, 6.021, 22.61], [6.556, 7.77, 23.093], [1.742, 7.582, 17.145], [5.186, 0.769, 24.567], [8.77, 9.506, 18.936], [8.002, 4.272, 24.611], [10.117, 9.546, 20.475], [6.327, 4.23, 20.877], [1.072, 4.381, 20.899], [7.668, 9.522, 22.798], [3.732, 0.76, 20.756], [3.891, 2.515, 24.195], [9.148, 2.52, 24.175], [10.44, 7.77, 24.542], [8.0, 0.773, 24.61], [10.397, 6.019, 22.588], [3.89, 6.015, 24.192], [5.143, 9.521, 22.611], [1.055, 7.725, 20.924], [2.298, 0.715, 19.283], [2.743, 7.765, 24.611], [9.008, 4.345, 20.379], [2.744, 4.265, 24.61], [5.187, 7.767, 24.568], [1.312, 0.765, 23.076], [6.952, 9.168, 14.782], [2.359, 7.827, 19.278], [1.311, 4.265, 23.073], [3.494, 6.051, 18.967], [2.743, 0.765, 24.616], [7.456, 4.225, 19.055], [9.148, 6.019, 24.175], [2.427, 4.256, 19.224], [3.496, 9.524, 18.902], [10.442, 4.267, 24.543], [6.241, 9.525, 19.075], [10.439, 0.77, 24.543], [5.187, 4.269, 24.569], [6.281, 7.752, 20.924], [5.144, 2.522, 22.612], [6.276, 0.762, 20.924], [9.324, 10.362, 15.022], [4.86, 9.524, 20.522], [3.778, 7.773, 20.759], [2.426, 2.514, 22.797], [7.513, 7.834, 19.189], [1.311, 7.766, 23.073], [9.147, 9.52, 24.175], [7.472, 0.632, 19.12], [7.67, 6.021, 22.796], [9.629, 8.235, 16.422], [7.213, 4.082, 16.965], [8.001, 7.77, 24.61], [6.556, 4.271, 23.094], [10.396, 9.52, 22.588], [6.441, 2.473, 19.009], [1.012, 0.722, 20.956], [3.53, 2.472, 18.923], [5.399, 2.485, 15.031], [0.947, 6.093, 18.909], [8.618, 4.917, 14.27], [10.461, 5.679, 16.022], [1.33, 1.126, 17.15], [7.239, 8.091, 17.15], [1.446, 3.947, 17.31], [5.856, 5.285, 14.807], [8.646, 10.532, 12.411], [6.145, 1.658, 12.413], [4.252, 4.403, 16.896], [9.225, 2.632, 18.422], [1.09, 2.492, 19.258], [7.445, 0.399, 17.024], [8.978, 0.916, 20.525], [3.615, 6.747, 15.357], [2.659, 2.091, 14.374], [10.526, 6.898, 17.219], [8.584, 2.87, 12.662], [7.977, 9.419, 16.113], [2.892, 8.444, 13.178], [3.829, 4.248, 20.715], [0.273, 2.585, 17.256], [5.673, 3.974, 15.976]]}, "run_times": ["melt and quench of 2 cells with the learned potential PET-MAD, 64 runs (168 atoms): 2,217 to 6,016 s each on 4 vCPUs (AMD EPYC, Intel Xeon).", "r²SCAN relaxation, 128 runs (168 atoms): 144 to 1,282 s each on 16 vCPUs (AMD EPYC, Intel Xeon).", "HSE06 single point, 4 runs (168 atoms): 447 to 1,241 s each on 16 vCPUs (AMD EPYC, Intel Xeon)."]}